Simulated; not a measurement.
{"formula": "Ba3Sn2O7", "space_group": "Cmmm", "property": "Seebeck coefficient against doping and temperature", "of": {"carriers": "holes"}, "method": {"name": "Boltzmann equation at a constant relaxation time, on r²SCAN's bands with spin–orbit coupling and without rVV10", "program": "The DFT code and BoltzTraP2 26.3.1", "known_error": "In our only tests with gaps over 1 eV in r²SCAN, on three oxides and TiCoSb, whose gaps reach 2.2 eV, it fell short of all 14 measured coefficients, typically by a third. Our checks add no k-points between the lines that a note describes, so a value can occasionally be off by several times what they show, above all where many bands cross near an edge, as in a supercell."}, "notes": ["Each mass is that of one parabolic band with as many holes and the same conductivity or Seebeck coefficient.", "The values without an axis are for grains of all orientations side by side.", "While one sign of carrier conducts, the coefficient depends on how the relaxation time changes with energy, and not on its length. The second set of values has scattering in proportion to the density of states, which in doped crystals missed measurements by more, nearly always falling short, and sometimes had the wrong sign.", "Doping only moves the Fermi level in the static crystal's bands, which is crude at 10²¹ per cm³. Phonon drag and polarons are left out, and whether the crystal can be so doped or so heated isn't calculated.", "The remaining notes are on the crystal's structure and ground state.", "The gap in r²SCAN+rVV10 is typically 20 to 30% too narrow, by our tests."], "caution": "Some of these results are doubtful; see the notes after them.", "structure": {"cell": {"a": 4.158, "b": 21.885, "c": 4.052}, "sites": [["Ba", "2a", 0, 0, 0], ["Ba", "4i", 0, 0.1825, 0], ["Sn", "4j", 0, 0.4049, 0.5], ["O", "2c", 0.5, 0, 0.5], ["O", "4i", 0, 0.4058, 0], ["O", "4j", 0, 0.0937, 0.5], ["O", "4j", 0, 0.3114, 0.5]], "relaxed_in": "r²SCAN+rVV10", "starting_structure": "a calculated one from the Alexandria database"}, "values": {"net_doping_per_cm3": [1e+18, 1e+19, 1e+20, 1e+21], "seebeck_coefficient_microvolt_per_K": {"300 K": [639, 442, 254, 133], "600 K": [793, 595, 400, 222], "900 K": [858, 659, 462, 270]}, "seebeck_coefficient_with_scattering_by_density_of_states_microvolt_per_K": {"300 K": [560, 363, 171, 20], "600 K": [685, 487, 291, 118], "900 K": [768, 569, 372, 188]}, "seebeck_coefficient_by_axis_microvolt_per_K": {"a": {"300 K": [636, 439, 248, 114], "600 K": [776, 578, 382, 204], "900 K": [841, 643, 446, 254]}, "b": {"300 K": [627, 430, 245, 141], "600 K": [784, 586, 391, 213], "900 K": [846, 648, 450, 258]}, "c": {"300 K": [666, 469, 283, 171], "600 K": [838, 640, 444, 261], "900 K": [892, 694, 496, 301]}}, "conductivity_over_relaxation_time_1e18_per_ohm_m_s": {"300 K": [0.011, 0.11, 0.98, 6.6], "600 K": [0.0061, 0.061, 0.6, 5.3], "900 K": [0.0047, 0.047, 0.46, 4.4]}, "conductivity_over_relaxation_time_by_axis_1e18_per_ohm_m_s": {"a": {"300 K": [0.018, 0.18, 1.7, 11], "600 K": [0.0095, 0.095, 0.93, 7.9], "900 K": [0.0067, 0.067, 0.67, 6.2]}, "b": {"300 K": [0.0079, 0.078, 0.7, 4.6], "600 K": [0.0043, 0.042, 0.42, 3.6], "900 K": [0.0031, 0.031, 0.31, 2.9]}, "c": {"300 K": [0.0057, 0.057, 0.54, 4.4], "600 K": [0.0046, 0.046, 0.46, 4.4], "900 K": [0.0042, 0.042, 0.42, 4.2]}}, "fermi_level_below_the_valence_band_top_eV": {"300 K": [-0.13, -0.07, -0.01, 0.08], "600 K": [-0.34, -0.23, -0.1, 0.02], "900 K": [-0.58, -0.41, -0.23, -0.04]}, "conductivity_mass_in_electron_masses": {"300 K": [2.7, 2.7, 2.9, 4.3], "600 K": [4.6, 4.6, 4.7, 5.3], "900 K": [6.0, 6.0, 6.1, 6.4]}, "seebeck_mass_in_electron_masses": {"300 K": [3.1, 3.1, 3.2, 5.2], "600 K": [5.1, 5.1, 5.2, 5.8], "900 K": [5.6, 5.6, 5.6, 5.7]}, "highest_power_factor_over_relaxation_time_1e10_W_per_m_K2_s": {"300 K": 12, "600 K": 26, "900 K": 32}, "doping_at_that_power_factor_per_cm3": {"300 K": 1e+21, "600 K": 1e+21, "900 K": 1e+21}, "seebeck_coefficient_at_that_power_factor_microvolt_per_K": {"300 K": 133, "600 K": 222, "900 K": 270}, "gap_of_these_bands_eV": 2.61}, "ground_state": {"method": "r²SCAN+rVV10", "program": "dft", "energy_above_hull_meV_per_atom": 81, "magnetic_order": "none"}, "notes_on_the_results": {"notes": ["The bands have a gap of 2.61 eV, against a gap of 2.61 eV without spin–orbit coupling.", "Within 0.3 eV of their top, the valence bands have maxima at the zone-boundary point k = (0.5, 0.5, 0.5) (2 valleys), at a point near k = (0.45, 0.01, 0.5) (2 valleys, 0.10 eV lower), at Γ (one valley, 0.10 eV lower), at a point near k = (0.42, 0, 0.5) (2 valleys, 0.15 eV lower) and further off at other points. Here k is in the reciprocal axes of the conventional cell. Valleys with a barrier of under 15 meV between them count as one. Where two bands cross, the interpolation can make the crossing look like a valley.", "The sums count the calculated bands' states within 1.2 eV of the band edges, with BoltzTraP2's limit on the Fermi function's argument (fd._FD_XMAX) set to 60. For the second set, our script finds the mean squared velocity at each energy in bins of 0.005 meV, on up to eight randomly shifted k-meshes.", "BoltzTraP2 interpolated the bands from 391 k-points that symmetry leaves distinct, and misses further points near the edges by about 1 meV. The crystal's lattice planes lie up to 10.9 Å apart, so each k-point near a band edge was put on a line of 12 across the zone, at right angles to those planes. As a check, the sums were repeated with lines of half as many, and with a Fourier series that is smoother from one line to the next, each time with other random shifts. That changes the given tables of Seebeck coefficients and conductivities by 3% or less, with a coefficient's size taken as at least 86 μV/K and at most 500.", "The highest power factor is sought among the dopings of 10¹⁷ to 10²¹ per cm³ that give the coefficient the carriers' own sign, and leave the Fermi level within 0.5 eV of the gap. At 300, 600 and 900 K it is still rising at one of those limits.", "The remaining notes are on the crystal's structure and ground state.", "The crystal lies 81 meV per atom above another structure of this formula, one from the Materials Project in space group I4/mmm."]}, "run_times": {"this_property": ["r²SCAN single point, 2 runs (12 atoms): 7 s (60 k-points) and 14 s (243 k-points) on 4 vCPUs (AMD EPYC).", "r²SCAN single point with band energies, 2 runs (12 atoms, 60 k-points): 8 s (bands at 18 k-points) and 14 s (bands at 83 k-points) on 4 vCPUs (AMD EPYC).", "r²SCAN+SOC single point with band energies, 3 runs (12 atoms, 60 k-points): from 12 s (bands at 50 k-points) to 21 s (bands at 97 k-points) on 16 vCPUs, summing to 48 s.", "r²SCAN+SOC single point with band energies, 2 runs (12 atoms, 60 k-points, bands at 130 k-points): 80 s to 2.6 min each on 4 vCPUs (Intel Xeon).", "BoltzTraP2, band interpolation and Boltzmann transport, 3 runs (12 atoms, 12 bands): from 21 s to 23 s (both of those: 391 irreducible k-points) on 4 vCPUs (AMD EPYC), summing to 66 s.", "BoltzTraP2, band interpolation and search for valleys (12 atoms, 12 bands, 137 irreducible k-points): 6 s on 4 vCPUs (Intel Xeon).", "Together these used 36 vCPU-minutes."]}}